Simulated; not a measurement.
{"formula": "ZrCoSn", "space_group": "P-62m", "property": "Bader charges", "method": {"name": "r²SCAN, with Bader's analysis of the density", "program": "our DFT code", "known_error": "In our tests on over 100 crystals, our DFT code's and VASP's mean charges of an element differed by 0.01 e in the median, and by about 0.3 e at most, in perchlorates, where our DFT code's match a calculation with all the electrons."}, "notes": ["Sites are numbered by element in the order of the structure's list, and are given only where an element's atoms differ by 0.05 e or more.", "A Bader charge is not an oxidation state: in a salt it's usually smaller, and in an alloy it also counts how the atoms share the space.", "Our own script averages the atoms' charges, and gives any maximum of the density on a bond between two like atoms of a non-metal or metalloid to those atoms.", "Electrons between the atoms, as in an electride, count as an atom's unless the density has a maximum there.", "The values leave out spin–orbit coupling.", "The remaining notes are on the crystal's structure and ground state.", "r²SCAN puts the magnetic metals Cr, Fe and Co too low in energy beside many of their compounds, so one that has been made can seem unstable, most of all where that element is among its competing phases.", "r²SCAN can give a metal moments that are too large, or that the real one lacks, and can choose the wrong order."], "values": {"mean_charges_e": {"Zr": 1.46, "Co": -1.04, "Sn": -0.42}, "charges_of_unlike_sites_e": {"Co1": -0.87, "Co2": -1.12}, "mean_basin_volumes_Å3": {"Zr": 14.8, "Co": 16.9, "Sn": 21.2}}, "structure": {"cell": {"a": 7.137, "c": 3.597}, "sites": [["Zr", "3f", 0.3944, 0, 0], ["Co", "1a", 0, 0, 0], ["Co", "2d", "1/3", "2/3", 0.5], ["Sn", "3g", 0.7359, 0, 0.5]], "relaxed_in": "r²SCAN", "starting_structure": "a measured one from the Crystallography Open Database"}, "ground_state": {"method": "r²SCAN", "program": "our DFT code", "energy_above_hull_meV_per_atom": 20, "magnetic_order": "antiferromagnetic"}, "run_times": {"this_property": ["Our DFT code, r²SCAN single point with Bader charges (9 atoms, 686 k-points, spin-polarised): 31 s on 16 vCPUs (AMD EPYC)."]}}